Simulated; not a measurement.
{"material": "amorphous SiO₂/largely crystalline HfO₂ with an oxide layer of 50% Al and 50% Mg", "family": "dipole layers between amorphous silica and largely crystalline hafnia", "design": {"dopant": "Al", "codopant": "Mg", "share": 50}, "added_cations_1e14_per_cm2": {"Al": 3.63, "Mg": 3.63}, "method": "Learned potentials made this structure. NEP89 quenched the two films, and PET-MAD relaxed them, and then, with every mass set to 25 u, melted the middle of the stack at 5000 K, held it at 3200 K for 4.5 ps, cooled it to 1400 K in 9 ps and then to 100 K, and relaxed it. r²SCAN at 500 eV (PAW, Γ point, dipole correction) then relaxed it for up to 12 steps, towards 0.12 eV/Å. Atoms tagged 0 stayed where the potentials put them, and those tagged 2 moved as one body. The undoped stacks' and crystalline oxides' values were calculated beforehand in the DFT code, with the same PAW files. A threshold shift is the vacuum step of a blank, which is the same stack with a layer of HfO₂, less this stack's.", "check_against_measurements": "This method missed its check: for six elements, differences between mean shifts were 0.32 V off, where 0.25 was allowed and predicting no change gives 0.44. That supports a large change's direction, and not its size. The other quantities are unchecked. Measured with Al alone, in other stacks: +40 mV for each 10¹⁴/cm² (Suarez-Segovia et al., IEEE Electron Device Letters), and +0.12 V for 0.56 nm of its oxide (Zheng et al., IEEE Transactions on Electron Devices, 2022).", "limits": "There is no silicon channel, gate metal or fixed charge, and the layer was put at the interface by hand. The potentials have no explicit long-range electrostatics. PET-MAD's energies favour large dipoles more than r²SCAN's do, so it probably exaggerates differences between layers. The slab's free faces can set its gap. The melt's height is fixed by an assumed volume for each oxide, which the added thickness mostly repeats.", "note": "This is one small glass. Its step scatters from glass to glass by 0.6 to 1.2 V, depending on the layer, so only the mean of many is a prediction. A state's shares are as the DFT code divides it among the atoms, and another division would give other shares.", "zero_of_the_shifts": "The blank only adds HfO₂ to HfO₂, which should shift nothing, yet its vacuum step lies 0.26 ± 0.05 V from that of the stack with no layer, for an unknown cause. So the zero of these shifts is unsure by about that much, and those from the blank were mostly more negative than the measured ones.", "threshold_shift_of_all_cells_V": {"mean": -0.264, "standard_error": 0.083, "cells": 128, "mean_from_the_stack_with_no_layer": 0.0}, "r2SCAN": {"vacuum_step_hafnia_less_silica_eV": -1.804, "slab_gap_eV": 3.947, "highest_filled_state_shares": {"Si": 0.03, "O": 0.95, "Hf": 0.0, "Al": 0.0, "Mg": 0.02}, "lowest_empty_state_shares": {"Si": 0.0, "O": 0.39, "Hf": 0.61, "Al": 0.0, "Mg": 0.0}, "threshold_shift_V": -0.217, "largest_force_left_eV_per_angstrom": 0.088, "dopants": {"Al": {"effective_coordination_number": 3.94, "oxygen_bond_angstrom": 1.783, "share_of_its_oxygens_on_Si": 0.29, "share_of_its_oxygens_on_Hf": 0.64}, "Mg": {"effective_coordination_number": 4.19, "oxygen_bond_angstrom": 2.016, "share_of_its_oxygens_on_Si": 0.56, "share_of_its_oxygens_on_Hf": 0.56}}, "Si_O_Si_bridges": 43, "oxygens_on_one_Si": 10, "O_O_bonds": 0}, "structure_from_the_learned_potentials": {"cell_angstrom": [10.5, 10.5, 28.0], "elements": "Si O O Si O O Si O O O O O O O O O O O Si Si O Si O O O O Si Si O O Si O O Si Si O Si O Si Si O O O O Si Si O O O O O O O Si Si O O O Si Si Si O O Si O O O Si O O O Si O Hf Hf O Hf O O O Hf O O Hf O O O O O O Hf Hf Hf O O O O Hf O Hf Hf O O Hf Hf O O Hf O Hf Hf O Hf O Hf O Hf O O O O O Hf O O Hf O O O Hf O O O O O O O O O O O Hf O Hf O O O O O Al O O Al O O Al O Mg Al Mg Mg Mg", "tags": "110110010111001001101111011001000100010100000111100100100011011010001010111222122112212221121211222211121221122221121111221122121121211221221112111111111111111111", "positions_angstrom": [[3.549, 8.933, 13.194], [3.447, 6.858, 9.572], [6.627, 9.704, 5.296], [9.904, 1.315, 11.632], [7.452, 6.071, 12.356], [6.718, 4.893, 7.49], [4.509, 2.993, 8.203], [5.906, 2.866, 8.995], [7.6, 8.615, 7.588], [10.408, 2.53, 12.625], [7.624, 3.499, 12.484], [7.021, 9.625, 10.147], [5.556, 5.339, 5.153], [1.045, 4.351, 5.814], [3.975, 9.565, 9.67], [8.348, 3.036, 8.153], [1.243, 9.675, 5.427], [7.232, 4.678, 10.159], [0.238, 5.724, 13.177], [0.204, 8.68, 6.203], [3.486, 8.066, 11.82], [7.485, 9.98, 11.679], [3.809, 0.023, 12.793], [1.54, 8.657, 10.061], [4.457, 6.346, 7.272], [0.541, 0.215, 11.793], [3.11, 8.29, 10.265], [7.862, 9.688, 6.373], [9.864, 2.401, 6.116], [1.22, 4.756, 12.343], [4.021, 10.445, 8.313], [7.293, 3.114, 5.705], [2.915, 6.08, 5.18], [0.769, 2.168, 9.47], [3.371, 5.82, 8.335], [4.822, 3.277, 6.624], [7.117, 3.914, 8.734], [9.44, 9.555, 9.673], [1.555, 5.878, 6.069], [6.698, 4.547, 11.708], [3.652, 4.265, 8.752], [3.831, 10.454, 5.192], [1.917, 5.953, 7.65], [3.85, 1.557, 8.402], [6.113, 4.17, 6.151], [1.358, 3.155, 12.17], [5.204, 4.533, 12.202], [9.975, 6.688, 12.084], [6.358, 10.143, 12.763], [1.891, 1.73, 6.045], [5.171, 9.845, 7.331], [1.723, 2.817, 10.611], [8.015, 0.734, 6.861], [0.844, 2.901, 6.55], [8.519, 7.151, 11.579], [9.223, 9.119, 5.695], [2.683, 10.059, 7.477], [0.941, 3.118, 8.163], [0.526, 9.617, 9.249], [8.071, 8.775, 9.202], [2.395, 0.167, 5.99], [1.159, 6.408, 14.296], [8.156, 8.564, 12.312], [8.362, 2.306, 6.682], [1.078, 0.627, 9.074], [4.749, 7.971, 5.273], [0.517, 7.113, 5.812], [4.431, 6.442, 5.658], [8.238, 7.31, 9.988], [0.293, 8.938, 7.81], [9.808, 2.056, 10.162], [5.069, 9.499, 5.732], [2.044, 7.433, 18.868], [6.082, 2.122, 18.64], [8.293, 0.663, 16.584], [3.675, 9.128, 21.028], [4.793, 7.379, 21.317], [6.158, 0.376, 22.789], [9.958, 7.276, 19.188], [3.674, 5.633, 21.028], [4.79, 0.378, 21.314], [2.496, 2.519, 13.1], [3.224, 4.232, 15.401], [7.456, 9.122, 22.417], [3.675, 2.13, 21.026], [0.446, 4.716, 16.579], [8.926, 5.625, 21.029], [6.202, 2.122, 20.831], [8.6, 0.372, 22.839], [2.28, 1.837, 18.088], [5.178, 0.417, 14.278], [2.208, 9.126, 22.421], [0.803, 5.709, 18.489], [3.351, 3.88, 22.841], [9.319, 9.412, 16.986], [3.656, 0.616, 15.504], [8.6, 3.871, 22.838], [4.79, 3.881, 21.314], [8.605, 7.374, 22.845], [7.453, 2.122, 22.415], [3.433, 0.396, 17.375], [6.874, 10.26, 15.425], [4.666, 2.453, 17.291], [2.205, 2.128, 22.416], [6.028, 9.178, 18.729], [0.909, 3.879, 22.79], [8.927, 9.122, 21.028], [0.537, 8.926, 18.515], [5.551, 3.968, 19.249], [10.044, 7.374, 21.32], [10.04, 3.874, 21.315], [0.956, 9.117, 20.837], [7.456, 5.623, 22.417], [10.334, 0.271, 19.202], [8.785, 7.406, 16.85], [3.357, 7.381, 22.847], [0.511, 2.088, 18.669], [0.294, 7.317, 16.912], [4.493, 8.975, 17.467], [7.619, 2.704, 17.512], [6.204, 9.12, 20.833], [6.163, 7.374, 22.791], [3.655, 7.055, 17.763], [10.368, 3.964, 19.16], [6.159, 3.877, 22.789], [2.205, 5.629, 22.42], [1.839, 9.628, 17.179], [0.952, 2.122, 20.832], [4.81, 8.608, 14.17], [8.998, 3.741, 16.333], [6.203, 5.624, 20.832], [4.814, 0.435, 19.148], [0.953, 5.622, 20.835], [7.281, 7.712, 18.134], [7.19, 0.27, 18.251], [3.351, 0.38, 22.839], [8.925, 2.121, 21.025], [5.115, 5.535, 17.243], [0.914, 7.373, 22.796], [0.91, 0.378, 22.79], [2.819, 6.86, 16.043], [6.503, 5.695, 18.654], [5.134, 7.244, 19.264], [10.041, 0.373, 21.315], [5.58, 2.34, 14.109], [2.096, 9.117, 13.906], [7.944, 7.228, 14.996], [2.712, 5.018, 18.035], [9.569, 5.013, 14.072], [7.221, 2.925, 14.065], [8.42, 0.756, 11.906], [8.415, 2.102, 15.05], [7.962, 5.686, 14.118], [9.975, 1.982, 16.966], [7.316, 4.406, 15.089], [1.886, 5.39, 15.597], [8.273, 5.425, 17.481], [4.088, 3.598, 13.612], [3.955, 4.08, 17.028], [6.815, 8.64, 14.124], [1.549, 8.213, 15.49], [1.943, 0.52, 13.09]]}, "structure_after_r2SCAN": {"cell_angstrom": [10.5, 10.5, 28.0], "elements": "Si O O Si O O Si O O O O O O O O O O O Si Si O Si O O O O Si Si O O Si O O Si Si O Si O Si Si O O O O Si Si O O O O O O O Si Si O O O Si Si Si O O Si O O O Si O O O Si O Hf Hf O Hf O O O Hf O O Hf O O O O O O Hf Hf Hf O O O O Hf O Hf Hf O O Hf Hf O O Hf O Hf Hf O Hf O Hf O Hf O O O O O Hf O O Hf O O O Hf O O O O O O O O O O O Hf O Hf O O O O O Al O O Al O O Al O Mg Al Mg Mg Mg", "tags": "110110010111001001101111011001000100010100000111100100100011011010001010111222122112212221121211222211121221122221121111221122121121211221221112111111111111111111", "positions_angstrom": [[3.411, 9.055, 13.125], [3.418, 6.866, 9.571], [6.627, 9.704, 5.296], [9.791, 1.423, 11.625], [7.291, 6.211, 12.288], [6.718, 4.893, 7.49], [4.509, 2.993, 8.203], [5.906, 2.868, 9.003], [7.6, 8.615, 7.588], [10.254, 2.688, 12.572], [7.473, 3.639, 12.422], [6.971, 9.785, 10.043], [5.556, 5.339, 5.153], [1.045, 4.351, 5.814], [3.961, 9.557, 9.662], [8.348, 3.036, 8.153], [1.243, 9.675, 5.427], [7.183, 4.761, 10.11], [0.062, 5.851, 13.08], [0.204, 8.68, 6.203], [3.414, 8.096, 11.818], [7.358, 10.126, 11.595], [3.66, 0.133, 12.665], [1.506, 8.683, 10.075], [4.457, 6.346, 7.272], [0.408, 0.328, 11.877], [3.075, 8.301, 10.253], [7.862, 9.688, 6.373], [9.864, 2.401, 6.116], [1.056, 4.889, 12.256], [4.021, 10.445, 8.313], [7.293, 3.114, 5.705], [2.915, 6.08, 5.18], [0.728, 2.184, 9.468], [3.371, 5.82, 8.335], [4.822, 3.277, 6.624], [7.117, 3.914, 8.734], [9.414, 9.563, 9.672], [1.555, 5.878, 6.069], [6.571, 4.686, 11.626], [3.652, 4.265, 8.752], [3.831, 10.454, 5.192], [1.917, 5.953, 7.65], [3.85, 1.557, 8.402], [6.113, 4.17, 6.151], [1.218, 3.283, 12.136], [5.066, 4.718, 12.089], [9.816, 6.815, 11.991], [6.192, 10.293, 12.636], [1.891, 1.73, 6.045], [5.171, 9.845, 7.331], [1.638, 2.885, 10.612], [8.015, 0.734, 6.861], [0.844, 2.901, 6.55], [8.355, 7.28, 11.524], [9.223, 9.119, 5.695], [2.683, 10.059, 7.477], [0.941, 3.118, 8.163], [0.496, 9.625, 9.243], [8.016, 8.852, 9.178], [2.395, 0.167, 5.99], [0.972, 6.568, 14.178], [8.004, 8.703, 12.241], [8.362, 2.306, 6.682], [1.051, 0.639, 9.102], [4.749, 7.971, 5.273], [0.517, 7.113, 5.812], [4.431, 6.442, 5.658], [8.065, 7.39, 9.946], [0.293, 8.938, 7.81], [9.751, 2.09, 10.122], [5.069, 9.499, 5.732], [1.848, 7.639, 18.714], [5.883, 2.327, 18.475], [8.124, 0.86, 16.47], [3.466, 9.336, 20.862], [4.584, 7.588, 21.151], [5.949, 0.585, 22.623], [9.75, 7.492, 19.023], [3.465, 5.842, 20.862], [4.582, 0.587, 21.148], [2.346, 2.683, 13.096], [3.067, 4.446, 15.269], [7.247, 9.33, 22.252], [3.466, 2.339, 20.86], [0.282, 4.897, 16.448], [8.717, 5.834, 20.863], [5.993, 2.331, 20.665], [8.392, 0.581, 22.673], [2.12, 2.018, 17.986], [5.013, 0.595, 14.131], [1.999, 9.335, 22.255], [0.617, 5.912, 18.345], [3.142, 4.089, 22.675], [9.142, 9.602, 16.875], [3.447, 0.812, 15.326], [8.391, 4.079, 22.672], [4.581, 4.09, 21.148], [8.396, 7.583, 22.679], [7.244, 2.33, 22.249], [3.231, 0.585, 17.194], [6.693, 10.464, 15.31], [4.501, 2.661, 17.106], [1.996, 2.337, 22.25], [5.826, 9.389, 18.568], [0.7, 4.087, 22.624], [8.718, 9.33, 20.862], [0.334, 9.143, 18.356], [5.337, 4.177, 19.075], [9.836, 7.582, 21.154], [9.832, 4.082, 21.149], [0.747, 9.326, 20.671], [7.247, 5.832, 22.252], [10.133, 0.489, 19.046], [8.598, 7.594, 16.737], [3.148, 7.589, 22.681], [0.342, 2.292, 18.516], [0.102, 7.496, 16.764], [4.297, 9.188, 17.306], [7.463, 2.876, 17.395], [5.995, 9.329, 20.667], [5.954, 7.583, 22.625], [3.457, 7.276, 17.604], [10.169, 4.161, 19.001], [5.95, 4.085, 22.623], [1.996, 5.838, 22.254], [1.638, 9.826, 17.017], [0.743, 2.331, 20.667], [4.667, 8.787, 14.125], [8.843, 3.925, 16.215], [5.994, 5.832, 20.666], [4.606, 0.644, 18.981], [0.744, 5.831, 20.669], [7.063, 7.919, 17.97], [6.987, 0.467, 18.114], [3.142, 0.588, 22.673], [8.716, 2.33, 20.859], [4.934, 5.758, 17.073], [0.705, 7.582, 22.63], [0.701, 0.587, 22.624], [2.637, 7.058, 15.89], [6.298, 5.911, 18.495], [4.93, 7.45, 19.103], [9.832, 0.581, 21.149], [5.4, 2.518, 13.994], [1.961, 9.255, 13.82], [7.773, 7.402, 14.888], [2.532, 5.228, 17.881], [9.384, 5.163, 13.988], [7.034, 3.097, 13.99], [8.294, 0.889, 11.865], [8.246, 2.285, 14.938], [7.781, 5.851, 14.04], [9.821, 2.166, 16.815], [7.121, 4.58, 15.004], [1.718, 5.575, 15.473], [8.101, 5.625, 17.366], [3.94, 3.802, 13.503], [3.792, 4.296, 16.886], [6.642, 8.815, 14.041], [1.322, 8.368, 15.35], [1.84, 0.684, 13.129]]}, "run_times": ["melt and quench of 2 cells with the learned potential PET-MAD, 64 runs (162 atoms): 2,383 to 5,736 s each on 4 vCPUs (AMD EPYC, Intel Xeon).", "r²SCAN relaxation, 128 runs (162 atoms): 90 to 1,083 s each on 16 vCPUs (AMD EPYC, Intel Xeon).", "HSE06 single point, 4 runs (162 atoms): 473 to 665 s each on 16 vCPUs (AMD EPYC, Intel Xeon)."]}